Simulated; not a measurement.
{"formula": "RbNb3O6(TeO3)2", "space_group": "Pbcm", "property": "effective masses", "method": {"name": "r²SCAN without spin–orbit coupling or phonons, as the bare bands' conductivity masses, averaged over each edge's carriers at 300 K", "program": "The DFT code and BoltzTraP2 26.3.1", "known_error": "We have no test on bands as narrow as its holes', whose masses depend strongly on the functional, and whose real carriers often hop as small polarons, while in our tests the electrons' masses of 12 semiconductors were 8% off HSE06's."}, "notes": ["A carrier's mass is the harmonic mean over directions.", "The distance to the next band is the least at one k-point, among the states within 0.1 eV of the edge.", "Values are capped at 50 mₑ. A heavier mass is only rough, and the interpolation's noise can make it far too light.", "Coordinates of k are in the reciprocal axes of the conventional cell.", "The remaining notes are on the crystal's structure and ground state.", "The gap in r²SCAN is typically 20 to 30% too narrow, by our tests."], "caution": "Some of these results are doubtful; see the notes after them.", "structure": {"cell": {"a": 4.029, "b": 14.983, "c": 17.573}, "sites": [["Rb", "4d", 0.2207, 0.0752, 0.25], ["Nb", "4d", 0.2416, 0.7936, 0.25], ["Nb", "8e", 0.2358, 0.6506, 0.0696], ["Te", "8e", 0.3816, 0.0872, 0.5968], ["O", "4c", 0.7029, 0.25, 0], ["O", "4d", 0.2067, 0.2997, 0.25], ["O", "8e", 0.21, 0.1466, 0.068], ["O", "8e", 0.2867, 0.5677, 0.5234], ["O", "8e", 0.2945, 0.7077, 0.1679], ["O", "8e", 0.2978, 0.6046, 0.6736], ["O", "8e", 0.2993, 0.5306, 0.1274]], "relaxed_in": "r²SCAN", "starting_structure": "a calculated one from the Materials Project"}, "values": {"electron_mass_mₑ": 1.4, "electron_masses_by_direction_mₑ": {"along c": 0.55, "along b": 5.8, "along a": 10}, "electron_density_of_states_mass_mₑ": 3.5, "effective_density_of_conduction_states_at_300_K_per_cm3": 1.6e+20, "conduction_bottom_at": "Γ", "distance_to_the_next_conduction_band_eV": 0.0, "hole_mass_mₑ": 5.0, "hole_masses_by_direction_mₑ": {"along a": 2.1, "along b": 8.9, "along c": "over 50"}, "hole_density_of_states_mass_mₑ": 7.0, "effective_density_of_valence_states_at_300_K_per_cm3": 4.7e+20, "valence_top_at": "zone-boundary point k = (0.5, 0, 0)", "distance_to_the_next_valence_band_eV": 0.0}, "ground_state": {"method": "r²SCAN", "program": "dft", "energy_above_hull_meV_per_atom": 0, "magnetic_order": "none"}, "notes_on_the_results": {"notes": ["Holes, whose edge lies at the zone-boundary point k = (0.5, 0, 0): 2.09 mₑ along a, 8.86 along b and 90 along c, with a harmonic mean of 4.98. Their density-of-states mass, with all bands and valleys, is 7.04 mₑ. At the edge's own wavevector, the next band lies 0.02 eV lower. Among the states within 0.1 eV of the edge, that vertical distance falls to zero.", "HSE06 puts the valence top at zone-boundary point k = (0.5, 0, 0.5), so the holes' masses may differ from these."]}, "run_times": {"this_property": ["r²SCAN single point with band energies, 9 runs (72 atoms, 8 k-points): from 14 s (bands at 1 k-point) to 7.3 min (bands at 244 k-points) on 16 vCPUs (Intel Xeon), summing to 35 min.", "BoltzTraP2, band interpolation and Boltzmann transport (72 atoms, 26 bands, 470 irreducible k-points): 14 s on 4 vCPUs (Intel Xeon).", "Together these used 9.3 vCPU-hours."]}}